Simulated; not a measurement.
{"material": "amorphous HfZnO₃ on GaN", "family": "amorphous insulators on GaN and silicon carbide", "design": {"channel": "GaN", "host": "Zn", "guest": "Hf", "share": 0.5, "nitrogen": 0}, "what": "one cell of amorphous HfZnO₃", "formula": "Hf23Zn23O69", "method": "Quenched from the melt with the learned potential PET-MAD, which also gave the vibrations, and relaxed with its cell in r²SCAN (our DFT code). The gap with vibrations is from one snapshot, so its difference from the gap at rest is noisy. A gap is at Γ. It passes over one filled level for every 20 anions, and up to as many empty ones that are spread over fewer than ten atoms. The optical permittivity is from r²SCAN in VASP.", "check_against_measurements": {"summary": "Barriers for holes were compared with 18 photoemission values from three groups, mostly of simple oxides on GaN. A change of insulator within one group's values was 0.63 eV off, against 1.03 eV for predicting no change, but among the metal oxides alone it was hardly better than predicting no change. Barriers for electrons failed the same check (1.6 eV off, no better than no change), and oxynitrides, the interface's own dipole and the other properties are unchecked.", "properties": {"barrier for holes": {"bar": "missed, with an error in a change of 0.63 eV, where 0.5 was allowed and predicting no change gives 1.03", "least_change_taken_as_resolved": "0.65 eV"}}, "failed": {"barrier for electrons": "an error in a change of 1.63 eV, against a bar of 0.50 and 1.60 for predicting no change"}}, "known_limit": "Against 12 measured cases on GaN and SiC, ten of this method's conduction edges were within about 0.8 eV, as often high as low. MgO's was about 3 eV too low, and that of an oxide of Al and Ti 1.5 eV too high. So a change in the barrier for electrons between insulators was no better than predicting none.", "caveats": ["By our own rule, a cell is partly crystallised if its cations' strongest Bragg peak is over half a perfect crystal's. Glassy ones have 0.15 to 0.4 of it, and some lie between.", "The hybrid's gaps of these glasses can miss those of real films by about 2 eV either way. Silica's is 9.9 eV against a measured 8.9 (Afanas'ev and Stesmans, 2000), and MgO's barriers on GaN are 2.3 eV for holes and 0.1 for electrons, against a measured 1.2 and 2.8 (Supardan and colleagues, 2019)."], "quench_ps": 15.0, "partly_crystallised": false, "density_g_cm3": 7.4, "optical_permittivity_zz": 3.876, "gap_ev": {"r2scan": 3.213, "hse06": 4.403, "dielectric_dependent_pbe0": 5.218, "dielectric_dependent_pbe0_with_vibrations": 5.063}, "cations": {"Hf": {"anions_around": 6.13, "median_bond_angstrom": 2.104}, "Zn": {"anions_around": 4.174, "median_bond_angstrom": 2.005}}, "largest_force_left_ev_angstrom": 0.014, "structure_from_learned_potential": {"lattice_angstrom": [[11.521, 0.0, 0.0], [0.0, 11.521, 0.0], [0.0, 0.0, 11.521]], "sites_fractional": [["O", 0.9824, 0.4756, 0.5277], ["Hf", 0.0345, 0.4218, 0.7922], ["O", 0.5947, 0.3149, 0.2021], ["O", 0.3758, 0.1504, 0.3235], ["Hf", 0.2069, 0.573, 0.0102], ["O", 0.8509, 0.628, 0.0154], ["Zn", 0.6606, 0.7021, 0.1929], ["Zn", 0.068, 0.9879, 0.3764], ["Zn", 0.6301, 0.9035, 0.4866], ["O", 0.5955, 0.01, 0.7467], ["O", 0.4212, 0.6969, 0.7102], ["Hf", 0.8185, 0.6358, 0.8432], ["O", 0.0565, 0.3721, 0.202], ["Zn", 0.6836, 0.4069, 0.7276], ["O", 0.0279, 0.1617, 0.3848], ["Zn", 0.4482, 0.006, 0.2866], ["Hf", 0.4877, 0.8698, 0.7395], ["Zn", 0.9842, 0.9099, 0.8352], ["O", 0.3742, 0.943, 0.1475], ["Zn", 0.0792, 0.8542, 0.1142], ["O", 0.8808, 0.9669, 0.3713], ["O", 0.8223, 0.6525, 0.6485], ["O", 0.2117, 0.7595, 0.5489], ["O", 0.5839, 0.3597, 0.4248], ["O", 0.8596, 0.3848, 0.7362], ["Zn", 0.8611, 0.0331, 0.5395], ["O", 0.0259, 0.999, 0.5628], ["O", 0.163, 0.5382, 0.3826], ["Zn", 0.871, 0.3511, 0.5574], ["O", 0.0218, 0.1674, 0.1161], ["O", 0.2178, 0.7823, 0.0584], ["Zn", 0.6662, 0.1963, 0.0938], ["O", 0.4769, 0.9079, 0.4198], ["O", 0.8353, 0.395, 0.1778], ["O", 0.3643, 0.5998, 0.0979], ["O", 0.7438, 0.5395, 0.4248], ["O", 0.1374, 0.5524, 0.6591], ["Hf", 0.8819, 0.7974, 0.3298], ["Zn", 0.203, 0.4585, 0.2421], ["O", 0.2103, 0.107, 0.6431], ["O", 0.8365, 0.32, 0.3927], ["Hf", 0.2945, 0.5745, 0.7381], ["Hf", 0.4729, 0.4638, 0.1517], ["O", 0.5944, 0.508, 0.6123], ["Hf", 0.3545, 0.3386, 0.9058], ["Hf", 0.3221, 0.1309, 0.4884], ["Zn", 0.9193, 0.5505, 0.4023], ["O", 0.2111, 0.2718, 0.4744], ["O", 0.4981, 0.6516, 0.4623], ["O", 0.5456, 0.1185, 0.003], ["O", 0.9802, 0.7161, 0.464], ["Hf", 0.9433, 0.5253, 0.1238], ["O", 0.6737, 0.5436, 0.8342], ["O", 0.0434, 0.815, 0.7059], ["Zn", 0.4937, 0.2573, 0.3249], ["Hf", 0.4706, 0.4814, 0.4734], ["O", 0.3078, 0.7496, 0.3306], ["O", 0.21, 0.4486, 0.8527], ["O", 0.7861, 0.1778, 0.9608], ["O", 0.3638, 0.9112, 0.632], ["Hf", 0.6839, 0.6562, 0.5421], ["Hf", 0.9385, 0.2488, 0.2602], ["O", 0.3932, 0.438, 0.3083], ["Hf", 0.1636, 0.4359, 0.5218], ["Hf", 0.7109, 0.4129, 0.3051], ["O", 0.483, 0.3736, 0.0099], ["O", 0.438, 0.8818, 0.9063], ["O", 0.6083, 0.7983, 0.6293], ["O", 0.4176, 0.4724, 0.8037], ["Zn", 0.2606, 0.1105, 0.8138], ["O", 0.9029, 0.6243, 0.2609], ["Zn", 0.7351, 0.9523, 0.8278], ["O", 0.7314, 0.7784, 0.4246], ["Zn", 0.5353, 0.5839, 0.7624], ["Hf", 0.1011, 0.2931, 0.0306], ["O", 0.6161, 0.5446, 0.2103], ["Zn", 0.8226, 0.8216, 0.0263], ["O", 0.2278, 0.2134, 0.9481], ["O", 0.4658, 0.1711, 0.5554], ["O", 0.7021, 0.052, 0.4965], ["Hf", 0.5392, 0.9544, 0.0585], ["O", 0.105, 0.6004, 0.143], ["Hf", 0.3586, 0.7726, 0.1676], ["Hf", 0.3797, 0.7853, 0.4876], ["O", 0.6014, 0.0199, 0.215], ["Hf", 0.8487, 0.2041, 0.8032], ["O", 0.4014, 0.208, 0.8056], ["Hf", 0.1736, 0.9203, 0.6295], ["O", 0.9669, 0.9234, 0.0121], ["O", 0.6746, 0.2385, 0.7419], ["O", 0.528, 0.7803, 0.1372], ["O", 0.2517, 0.4056, 0.0758], ["Zn", 0.6127, 0.1375, 0.6118], ["O", 0.9763, 0.5885, 0.7969], ["O", 0.3303, 0.4787, 0.5735], ["Zn", 0.8918, 0.0778, 0.051], ["O", 0.7844, 0.8094, 0.1881], ["O", 0.0589, 0.8418, 0.279], ["O", 0.0347, 0.4575, 0.9797], ["O", 0.9016, 0.1924, 0.6121], ["Zn", 0.7387, 0.0358, 0.3059], ["O", 0.236, 0.675, 0.866], ["O", 0.8272, 0.8039, 0.8444], ["Hf", 0.0021, 0.6684, 0.6314], ["O", 0.8762, 0.0331, 0.7814], ["O", 0.0034, 0.264, 0.875], ["Hf", 0.07, 0.1761, 0.5592], ["O", 0.8073, 0.1467, 0.1976], ["O", 0.6884, 0.9162, 0.9836], ["O", 0.0925, 0.3259, 0.6553], ["Zn", 0.1423, 0.7119, 0.3767], ["O", 0.227, 0.9812, 0.4541], ["Zn", 0.5548, 0.1551, 0.8435], ["Zn", 0.2693, 0.8412, 0.906], ["O", 0.1899, 0.9545, 0.812]]}, "structure_after_r2scan": {"lattice_angstrom": [[11.488, 0.172, -0.395], [0.172, 11.437, -0.006], [-0.395, -0.006, 11.481]], "sites_fractional": [["O", 0.9818, 0.4749, 0.5318], ["Hf", 0.0373, 0.4159, 0.7964], ["O", 0.5808, 0.3055, 0.2279], ["O", 0.3582, 0.1619, 0.3196], ["Hf", 0.2061, 0.5708, 0.0132], ["O", 0.8681, 0.6303, 0.0129], ["Zn", 0.6592, 0.6894, 0.1742], ["Zn", 0.0629, 0.9858, 0.3764], ["Zn", 0.6233, 0.9211, 0.4813], ["O", 0.5975, 0.0187, 0.7312], ["O", 0.4327, 0.7038, 0.7485], ["Hf", 0.8211, 0.6454, 0.8404], ["O", 0.0619, 0.3695, 0.2049], ["Zn", 0.6921, 0.4126, 0.7201], ["O", 0.0314, 0.1611, 0.382], ["Zn", 0.4391, 0.0258, 0.2665], ["Hf", 0.5004, 0.8736, 0.7598], ["Zn", 0.989, 0.9128, 0.8256], ["O", 0.3702, 0.943, 0.1327], ["Zn", 0.0838, 0.8451, 0.1318], ["O", 0.8793, 0.9667, 0.366], ["O", 0.8106, 0.6693, 0.6535], ["O", 0.2308, 0.754, 0.5522], ["O", 0.5894, 0.378, 0.4373], ["O", 0.8649, 0.3809, 0.7286], ["Zn", 0.8652, 0.0251, 0.5561], ["O", 0.0349, 0.9982, 0.5542], ["O", 0.1536, 0.5397, 0.3931], ["Zn", 0.8715, 0.3519, 0.5533], ["O", 0.023, 0.1672, 0.1181], ["O", 0.2136, 0.7777, 0.0609], ["Zn", 0.6348, 0.1826, 0.1237], ["O", 0.4603, 0.9521, 0.4246], ["O", 0.8337, 0.4011, 0.1829], ["O", 0.3666, 0.5991, 0.1005], ["O", 0.7449, 0.5491, 0.4227], ["O", 0.1398, 0.5575, 0.6627], ["Hf", 0.8696, 0.7987, 0.3281], ["Zn", 0.2068, 0.4586, 0.2567], ["O", 0.2234, 0.0987, 0.6394], ["O", 0.8362, 0.3149, 0.39], ["Hf", 0.3008, 0.5831, 0.7447], ["Hf", 0.4565, 0.4459, 0.157], ["O", 0.5958, 0.5251, 0.6193], ["Hf", 0.3576, 0.3331, 0.9023], ["Hf", 0.3297, 0.115, 0.485], ["Zn", 0.9224, 0.5534, 0.3994], ["O", 0.2145, 0.2684, 0.4808], ["O", 0.4925, 0.658, 0.4531], ["O", 0.5664, 0.1056, 0.9911], ["O", 0.9674, 0.7162, 0.4667], ["Hf", 0.9515, 0.5205, 0.1297], ["O", 0.6924, 0.5365, 0.8444], ["O", 0.0478, 0.8066, 0.6982], ["Zn", 0.4899, 0.2561, 0.3656], ["Hf", 0.4653, 0.4915, 0.4802], ["O", 0.3113, 0.7601, 0.3286], ["O", 0.215, 0.4528, 0.857], ["O", 0.7996, 0.1104, 0.9224], ["O", 0.3644, 0.9158, 0.6433], ["Hf", 0.6726, 0.6671, 0.5334], ["Hf", 0.9376, 0.2513, 0.2557], ["O", 0.3816, 0.4414, 0.318], ["Hf", 0.1678, 0.4343, 0.532], ["Hf", 0.7058, 0.4161, 0.3093], ["O", 0.4864, 0.3546, 0.0181], ["O", 0.3957, 0.9354, 0.8932], ["O", 0.5746, 0.8085, 0.6038], ["O", 0.424, 0.4715, 0.8129], ["Zn", 0.28, 0.0903, 0.8255], ["O", 0.9013, 0.6271, 0.255], ["Zn", 0.739, 0.9656, 0.8356], ["O", 0.7204, 0.7902, 0.4172], ["Zn", 0.5443, 0.5809, 0.7864], ["Hf", 0.1123, 0.2838, 0.0373], ["O", 0.6031, 0.5378, 0.2027], ["Zn", 0.8481, 0.81, 0.0316], ["O", 0.2375, 0.2087, 0.9513], ["O", 0.4747, 0.1902, 0.535], ["O", 0.7082, 0.0618, 0.4881], ["Hf", 0.5224, 0.945, 0.0389], ["O", 0.1126, 0.5963, 0.1507], ["Hf", 0.36, 0.7703, 0.1689], ["Hf", 0.3856, 0.8115, 0.4907], ["O", 0.5951, 0.0255, 0.208], ["Hf", 0.8587, 0.1928, 0.7853], ["O", 0.4044, 0.2057, 0.8008], ["Hf", 0.1772, 0.9135, 0.6307], ["O", 0.9764, 0.9193, 0.0199], ["O", 0.6826, 0.2431, 0.7385], ["O", 0.5253, 0.7809, 0.1249], ["O", 0.2651, 0.4024, 0.0859], ["Zn", 0.6188, 0.1402, 0.6065], ["O", 0.974, 0.5839, 0.7984], ["O", 0.3335, 0.4835, 0.5834], ["Zn", 0.8968, 0.0702, 0.0579], ["O", 0.7724, 0.81, 0.172], ["O", 0.0536, 0.8336, 0.2901], ["O", 0.0441, 0.4501, 0.9838], ["O", 0.9135, 0.1936, 0.6097], ["Zn", 0.7366, 0.0467, 0.3085], ["O", 0.2342, 0.6768, 0.8717], ["O", 0.8357, 0.8175, 0.8582], ["Hf", 0.9926, 0.662, 0.6319], ["O", 0.8735, 0.019, 0.7345], ["O", 0.0038, 0.2578, 0.879], ["Hf", 0.0804, 0.1763, 0.559], ["O", 0.8043, 0.1485, 0.1879], ["O", 0.6132, 0.8634, 0.9119], ["O", 0.1043, 0.3239, 0.6638], ["Zn", 0.1515, 0.7128, 0.3865], ["O", 0.2324, 0.9649, 0.4523], ["Zn", 0.566, 0.1599, 0.8345], ["Zn", 0.2512, 0.8443, 0.9086], ["O", 0.1647, 0.96, 0.8112]]}, "run_times": ["r²SCAN and HSE06 on the channel's crystal in our DFT code (4 atoms): 11 s on 16 vCPUs (Intel Xeon).", "melt, quench and vibrations of the glass with PET-MAD, 6 runs (115 atoms): 2,592 to 3,859 s each on 4 vCPUs (AMD EPYC).", "r²SCAN relaxation of the glass in our DFT code, 6 runs (115 atoms): 152 to 586 s each on 16 vCPUs (AMD EPYC, Intel Xeon).", "levels of the glass in our DFT code, once with HSE06 and twice with dielectric-dependent PBE0, 6 runs (115 atoms): 566 to 1,072 s each on 16 vCPUs (AMD EPYC, Intel Xeon).", "melt and quench of the insulator on the channel with PET-MAD, 10 runs (297 atoms): 714 to 2,907 s each on 16 vCPUs (AMD EPYC, Intel Xeon).", "r²SCAN relaxation of the stack in our DFT code, 10 runs (387 atoms): 479 to 3,977 s each on 16 vCPUs (AMD EPYC, Intel Xeon)."]}